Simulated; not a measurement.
{"formula": "Tl3NpSb2Se6", "space_group": "C2/m", "property": "relaxed structure and formation energy", "method": {"name": "r²SCAN+rVV10", "program": "dft", "known_error": "On compounds of Pa to Cm in our tests, with or without rVV10, it missed over 50 measured formation enthalpies by 0.07 to 0.08 eV per atom and 147 volumes by 2.2% on average."}, "notes": ["A learned potential took the relaxation's first steps, and DFT finished it. No distortion of lower symmetry was looked for, except any that an order of spins or orbitals brings, so the crystal may be unstable against one.", "The values with spin–orbit coupling rest on a further run, with no atom moved and the spins started along c. All the others leave it out. With Pa to Cm we haven't tested the coupling's effect on the formation energy against measurement, and it can differ much between functionals and between programs.", "The hull is built from a list of measured and predicted phases of these elements, in the same method. Most of those were relaxed by a learned potential and then loosely by DFT, which in a few left the potential's cell as it was.", "In our tests the cohesive energies of Th to Cm missed by up to 1 eV per atom.", "Without spin–orbit coupling, which lowers free atoms of Tl, Pb, Bi and Po, the cohesive energy is too high.", "A label such as Tl1 counts that element's sites, in the structure's order.", "Our list of phases has no other structure of this formula, so none was compared.", "A partly filled 5f shell has several states in r²SCAN, and a calculation can end in one that is up to 0.1 eV per atom above the lowest, with another gap and another ranking of the magnetic orders.", "The moments on neptunium are the spins alone, without the orbital moment, which opposes the spin and is usually as large or larger. The real moments on neptunium, and their order, may be quite different, or they may vanish.", "Neptunium has no stable isotope, so this crystal is radioactive.", "Its band edges weren't searched for again with spin–orbit coupling, so its gap with that may be too wide. Its two gaps alone don't show whether spin–orbit coupling has inverted the bands.", "With spin–orbit coupling a gap in r²SCAN+rVV10 is usually too narrow, unless the bands are inverted, so it needn't be nearer the real one than the gap without.", "r²SCAN+rVV10 can choose the wrong magnetic order, or give one to a crystal that really has none."], "values": {"formation_energy_eV_per_atom": -0.707, "energy_above_hull_meV_per_atom": 8, "cohesive_energy_eV_per_atom": 3.52, "band_gap_eV": 0.41, "gap_is_direct": false, "least_direct_gap_eV": 0.64, "density_g_per_cm3": 7.5, "volume_Å3_per_atom": 28.91, "magnetic_order": "antiferromagnetic", "kind_of_order_is_decided_in_this_method": true, "net_moment_μB_per_formula_unit": 0.0, "formation_energy_with_spin_orbit_eV_per_atom": -0.654, "band_gap_with_spin_orbit_eV": 0.18, "dimensions_of_bonding": 3, "is_polar": false, "nearest_neighbours_Å": {"Sb–Se": 2.88, "Np–Se": 2.93, "Tl–Se": 3.25}, "neighbours": {"Tl1": "6 Se (2 at 3.25 and 4 at 3.27 Å) [TlSe₆ octahedron, angles 79 to 101°]", "Tl2": "6 Se (2 at 3.26 and 4 at 3.27 Å) [TlSe₆ octahedron, angles 79 to 102°]", "Np": "6 Se (2 at 2.93 and 4 at 2.94 Å) [NpSe₆ octahedron, angles 87 to 93°]", "Sb": "6 Se (2 at 2.88 and 4 at 2.90 Å) [SbSe₆ octahedron]", "Se1": "2 Sb at 2.88 Å, 1 Np at 2.93 Å and 3 Tl (1 at 3.25 and 2 at 3.27 Å)", "Se2": "2 Sb at 2.90 Å, 1 Np at 2.94 Å and 3 Tl (1 at 3.26 and 2 at 3.27 Å)"}, "lowest_mixture_of_other_formulas": [{"formula": "TlSbSe2", "space_group": "P2_1/m", "share_of_atoms": 0.667, "formation_energy_eV_per_atom": -0.389, "structure_is_from": "the Materials Project"}, {"formula": "TlNpSe2", "space_group": "R-3m", "share_of_atoms": 0.333, "formation_energy_eV_per_atom": -1.367, "structure_is_from": "OQMD"}], "energy_above_that_mixture_meV_per_atom": 8}, "structure": {"cell": {"a": 7.266, "b": 12.569, "c": 7.974, "beta": 107.67}, "sites": [["Tl", "2a", 0, 0, 0], ["Tl", "4g", 0, 0.3362, 0], ["Np", "2d", 0, 0.5, 0.5], ["Sb", "4h", 0, 0.1663, 0.5], ["Se", "4i", 0.2312, 0, 0.7092], ["Se", "8j", 0.2404, 0.3311, 0.7131]], "relaxed_in": "r²SCAN+rVV10", "before_relaxation": {"source": "a calculated one from the Alexandria database", "space_group": "C2/m", "cell": {"a": 7.322, "b": 12.681, "c": 8.083, "beta": 107.57}, "sites": [["Tl", "2a", 0, 0, 0], ["Tl", "4g", 0, 0.3341, 0], ["Np", "2d", 0, 0.5, 0.5], ["Sb", "4h", 0, 0.1665, 0.5], ["Se", "4i", 0.2357, 0, 0.7068], ["Se", "8j", 0.2357, 0.3335, 0.7077]]}}, "notes_on_the_results": {"notes": ["Through its 6 Se, each Tl shares edges with 6 Tl, 2 Np and 4 Sb, and corners with 2 Np and 4 Sb. Through its 6 Se, Np shares edges with 6 Tl and 6 Sb, and corners with 6 Tl. Through its 6 Se, Sb shares edges with 6 Tl, 3 Np and 3 Sb, and corners with 6 Tl.", "The formation energy is relative to hcp Tl, α-Np, rhombohedral Sb and trigonal Se.", "Its gap is called direct or indirect in the zone of the magnetic cell, which is twice as large as the crystal's primitive cell and folds its bands. r²SCAN puts the filled 5f levels of neptunium too high and the empty ones too low, so the real gap may be much wider than r²SCAN's."]}, "run_times": {"relaxation_and_ground_state": ["The learned potential PET-OMat, first guess at the structure, which DFT may not use (12 atoms): 10 s on 4 vCPUs (AMD EPYC).", "r²SCAN+rVV10 single point, 6 runs (12 atoms, spin-polarised): from 76 s (36 k-points, light settings) to 2.8 min (30 k-points) on 4 vCPUs (Intel Xeon), summing to 11 min.", "r²SCAN+rVV10 single point, 6 runs (spin-polarised): from 28 s (24 atoms, 21 k-points, light settings) to 2.2 min (12 atoms, 128 k-points) on 16 vCPUs, summing to 6.3 min.", "r²SCAN+rVV10 single point (24 atoms, 60 k-points, spin-polarised): 9.3 min on 32 vCPUs (Intel Xeon).", "r²SCAN+rVV10 relaxation, 4 runs (spin-polarised): from 4.8 min (12 atoms, 4×4×4 k-mesh, 8 steps) to 21 min (24 atoms, 32 k-points, 7 steps) on 16 vCPUs (Intel Xeon), summing to 45 min.", "r²SCAN+rVV10 relaxation, 2 runs (24 atoms, spin-polarised): 20 min (32 k-points, 4 steps) and 20 min (60 k-points, 3 steps) on 32 vCPUs (Intel Xeon).", "r²SCAN+rVV10 single point with band energies, 4 runs (24 atoms, spin-polarised): from 6.7 min (18 k-points, bands at 14 k-points) to 14 min (60 k-points, bands at 15 k-points) on 16 vCPUs (Intel Xeon), summing to 38 min.", "r²SCAN+rVV10+SOC single point with band energies (24 atoms, 18 k-points, bands at 14 k-points): 27 min on 16 vCPUs (Intel Xeon).", "Together these used 59 vCPU-hours."]}}